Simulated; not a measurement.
{"material": "amorphous Hf₄₈Si₃₅Al₁₇ oxide", "nominal_atomic_percent": {"Al": 5.83, "Hf": 16.47, "O": 65.69, "Si": 12.01}, "how_its_cells_were_made": "The learned potential PET-MAD-S 1.6 cooled 6 melts of about 100 atoms (starting temperature 4000 to 4400 K) at 88 to 98 K/ps, with its pressure corrected to DFT's, to 45% of their starting temperature, and then to 300 K in a few ps. VASP, in r²SCAN+rVV10 without spin, then relaxed each glass's atoms and volume at 0 K. Springs kept the hot anions from pairing. So fast a quench leaves more disorder than a real glass has, and the composition may really crystallise or unmix.", "cell": "Number 6 of 6. One cell's values scatter about the glass's.", "atoms_in_the_cell": {"Al": 6, "Hf": 16, "O": 65, "Si": 12}, "structure": {"method": "A learned potential's quench, last relaxed in r²SCAN+rVV10 by our DFT code.", "cubic_cell_side_angstrom": 10.729, "positions_angstrom": {"Al": [[8.91, 6.81, 9.07], [2.68, 9.31, 9.74], [3.35, 0.99, 7.85], [3.32, 4.81, 4.5], [6.8, 7.9, 7.23], [3.4, 6.84, 8.62]], "Hf": [[8.37, 4.66, 6.87], [10.55, 3.39, 1.35], [5.16, 4.02, 1.58], [4.21, 1.01, 10.65], [9.67, 0.04, 5.61], [4.34, 1.67, 3.67], [6.04, 2.19, 7.11], [9.78, 7.45, 6.02], [0.51, 5.35, 4.12], [6.98, 9.52, 4.27], [0.27, 2.04, 7.77], [8.16, 0.75, 9.12], [2.83, 3.87, 9.67], [9.18, 0.46, 2.34], [7.48, 2.83, 4.1], [0.9, 5.11, 7.18]], "O": [[4.25, 2.99, 0.06], [10.08, 3.78, 7.76], [6.58, 4.36, 0.23], [6.26, 4.36, 7.17], [0.17, 1.88, 5.73], [4.09, 1.11, 1.86], [5.64, 5.68, 2.57], [7.53, 4.87, 4.13], [3.1, 9.23, 5.85], [10.67, 5.4, 2.02], [8.45, 10.44, 0.34], [6.23, 0.56, 10.49], [1.76, 0.28, 7.38], [9.87, 5.01, 5.54], [0.0, 0.51, 3.77], [7.54, 2.67, 9.01], [7.96, 2.84, 6.13], [2.45, 1.46, 4.35], [5.01, 10.33, 4.24], [3.87, 7.81, 10.01], [2.16, 1.54, 10.04], [4.19, 5.14, 8.56], [4.4, 0.65, 6.48], [3.55, 9.78, 0.6], [6.84, 0.51, 7.74], [8.04, 5.24, 8.93], [1.94, 5.8, 8.72], [9.99, 6.5, 10.36], [7.89, 8.16, 8.6], [8.15, 0.67, 4.43], [2.28, 8.41, 8.14], [1.88, 3.23, 7.91], [8.51, 9.11, 5.73], [8.11, 6.7, 2.23], [3.87, 3.63, 3.35], [5.24, 7.02, 7.58], [10.31, 1.3, 9.55], [4.36, 2.33, 8.37], [1.09, 9.91, 10.24], [9.99, 7.11, 4.02], [3.79, 10.48, 8.99], [1.72, 6.92, 0.84], [0.99, 6.66, 5.79], [9.4, 0.66, 7.44], [0.56, 3.22, 3.39], [0.17, 1.2, 1.23], [6.12, 2.61, 2.66], [4.31, 5.37, 5.79], [5.75, 2.28, 5.12], [3.56, 5.2, 0.82], [6.68, 7.6, 4.05], [1.83, 4.37, 5.37], [8.87, 2.38, 2.56], [5.91, 9.14, 6.2], [0.34, 9.21, 6.25], [9.09, 3.64, 0.11], [8.79, 9.24, 3.15], [7.82, 6.64, 6.42], [3.99, 7.59, 1.93], [6.06, 8.8, 0.67], [10.06, 6.47, 7.75], [2.47, 5.91, 3.27], [1.22, 3.83, 0.11], [10.34, 8.03, 1.62], [6.96, 10.63, 2.35]], "Si": [[4.55, 9.95, 5.76], [9.24, 7.75, 2.73], [7.78, 4.0, 10.0], [0.8, 0.73, 10.51], [6.95, 6.17, 3.3], [0.13, 6.66, 0.92], [2.95, 6.36, 1.75], [5.05, 5.41, 7.2], [6.86, 10.22, 0.8], [4.47, 8.46, 0.68], [1.84, 9.4, 6.89], [0.91, 1.85, 4.25]]}}, "density": {"method": "The volume that VASP's r²SCAN+rVV10 gave after the learned potential's quench.", "known_error": "It was 4% from the measured density (root mean square) in 45 oxide glasses and dense films.", "g_per_cm3": 5.91}, "thermal_conductivity": {"method": "Calculated by the harmonic theory of Allen and Feldman, in r²SCAN+rVV10 without spin, by our plane-wave PAW DFT code. That relaxed the cell's atoms again at its volume, to 0.003 eV/Å, and found its force constants by perturbation theory, at 500 eV and Γ. They were interpolated to 4×4×4 wavevectors, with the long-ranged forces of the Born charges. A mode's diffusivity sums its couplings to the others by the heat flux, and we gave that sum's delta function a Gaussian's standard deviation of 1.4 meV, which is four spacings of the lower half of the modes. The modes have Bose–Einstein statistics, and the structure is frozen at every temperature. Anharmonicity, the long free paths of sound waves, any electrons' heat and a film's interfaces are left out.", "known_error": "It usually reads low, and it failed its check on films. For about 55 bulk oxide glasses at room temperature, it gave a median 0.8 of the measured value, and 0.65 to 1.1 for eight in ten. About a quarter of those were measured as diffusivities, which we multiplied by our own heat capacities. For 19 oxide and nitride films the median was 0.8 too, but that range was 0.5 to 1.6, and it predicted the changes between one laboratory's films no better than assuming none. In–Zn and In–Ga–Zn oxides read 0.45 to 0.75, and no oxide of Hf or Zr could be checked. Other temperatures are nearly unchecked, and the cold values can be much lower still, as Si₃N₄'s was at 100 K.", "at_300_k_w_per_m_k": 0.709, "along_x_y_and_z_at_300_k_w_per_m_k": [0.736, 0.628, 0.762], "by_temperature_w_per_m_k": {"100 K": 0.338, "150 K": 0.473, "200 K": 0.575, "250 K": 0.652, "300 K": 0.709, "400 K": 0.786, "500 K": 0.832, "600 K": 0.861}}, "dielectric_response": {"method": "Perturbation theory in r²SCAN+rVV10 by our DFT code, on a shifted 2×2×2 mesh, with the ions' part from the harmonic modes at Γ. One soft mode can dominate that part in a cell.", "known_error": "These weren't themselves checked against measurements. In 356 oxide cells both constants were a median 2% above those of a method in VASP, whose static constant erred by about 25% against measured oxides. That one was 1.6 to 1.8 times too high for five of nine films with much La or Zr, and only 0.4 to 0.6 of the four highest measured constants, those of Nb₂O₅, SrTa₂O₆, LaLuO₃ and a bismuth borate.", "electronic_dielectric_constant": 3.29, "static_dielectric_constant": 10.4, "mean_born_charges_e": {"Al": 2.91, "Hf": 4.66, "O": -2.05, "Si": 3.46}}, "run_times": ["r²SCAN+rVV10 relaxation, perturbation theory with a field and Allen–Feldman sums in our DFT code (99 atoms): 667 s on 16 vCPUs (AMD EPYC)."]}